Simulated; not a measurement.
{"formula": "LiAlSi2O6·H2O", "space_group": "P1", "property": "band gap", "method": {"name": "HSE06, without phonons or spin–orbit coupling, but for the values that name the coupling", "program": "dft"}, "notes": ["Coordinates of k are in the reciprocal axes of the conventional cell."], "caution": "The crystal's structure or ground state is in some doubt; see the notes after the results.", "values": {"band_gap_eV": 6.84, "gap_type": "indirect, but nearly direct", "valence_top_at": "zone-boundary point k = (0, 0.5, −0.5)", "conduction_bottom_at": "Γ", "least_direct_gap_eV": 6.86, "least_direct_gap_at": "Γ", "band_gap_with_spin_orbit_eV": 6.84}, "structure": {"cell": {"a": 4.932, "b": 7.627, "c": 8.593, "alpha": 114.5, "beta": 90.02, "gamma": 90.13}, "sites": [["Li", "1a", 0, 0, 0], ["Li", "1a", 0.4977, 0.7185, 0.386], ["Al", "1a", 0.0086, 0.9348, 0.3195], ["Al", "1a", 0.496, 0.9648, 0.7994], ["H", "1a", 0.2962, 0.3791, 0.217], ["H", "1a", 0.4366, 0.3867, 0.379], ["H", "1a", 0.7936, 0.3356, 0.1704], ["H", "1a", 0.9391, 0.33, 0.0103], ["Si", "1a", 0.4286, 0.3851, 0.8073], ["Si", "1a", 0.5089, 0.8082, 0.0793], ["Si", "1a", 0.9305, 0.3687, 0.5957], ["Si", "1a", 0.9962, 0.7742, 0.5921], ["O", "1a", 0.0319, 0.1793, 0.4408], ["O", "1a", 0.1127, 0.4141, 0.7668], ["O", "1a", 0.3173, 0.8252, 0.6113], ["O", "1a", 0.3307, 0.8384, 0.2468], ["O", "1a", 0.3727, 0.9137, 0.9687], ["O", "1a", 0.457, 0.43, 0.2885], ["O", "1a", 0.4536, 0.2076, 0.858], ["O", "1a", 0.5337, 0.5772, 0.9658], ["O", "1a", 0.612, 0.3544, 0.64], ["O", "1a", 0.8112, 0.8936, 0.1378], ["O", "1a", 0.8403, 0.9011, 0.7698], ["O", "1a", 0.869, 0.8131, 0.4351], ["O", "1a", 0.9568, 0.2873, 0.1012], ["O", "1a", 0.9549, 0.5461, 0.54]], "relaxed_in": "r²SCAN", "starting_structure": "a measured one from the Crystallography Open Database"}, "ground_state": {"method": "r²SCAN", "program": "dft", "energy_above_hull_meV_per_atom": 2, "band_gap_eV": 5.65, "magnetic_order": "none"}, "notes_on_the_results": {"notes": ["Spin–orbit coupling doesn't change the gap in r²SCAN on this structure, and so is taken not to change HSE06's.", "The remaining notes are on the crystal's structure and ground state.", "Learned potentials relaxed some other structures of this formula and put them higher, and DFT didn't calculate them, so one may still be lower."], "on_the_method": {"known_error": "In our tests on 19 crystals other than halides to which it gave over 6 eV, HSE06 missed the measured gap, mostly an edge of absorption, by 0.65 eV on average, and was usually too narrow."}}, "run_times": {"this_property": ["HSE06 single point with band energies (26 atoms, 24 k-points, bands at 4 k-points): 31 s on 16 vCPUs (AMD EPYC).", "r²SCAN+SOC single point with band energies (26 atoms, 36 k-points, with a search for the band edges over many further k-points): 76 s on 16 vCPUs (AMD EPYC).", "Together these used 29 vCPU-minutes.", "Of these, the runs added for a study of the band edges with spin–orbit coupling (methods run: r²SCAN+SOC) used 20 vCPU-minutes.", "A calculation may also rest on runs that weren't added for it."]}}